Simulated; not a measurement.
{"formula": "La6GeP2S3", "space_group": "C2/m", "property": "orbital make-up of the electronic states", "method": {"name": "r²SCAN+rVV10, with Löwdin's projections of the states", "program": "our DFT code", "known_error": "In our tests on 61 crystals, our DFT code and VASP agreed within 0.05 eV on a centre and 1 point on a share nine times in ten, but another choice of orbitals often changes a share by 10 to 60% of itself, and typically moves a centre by 0.1 eV, or by 0.3 for an early metal's d and 0.7 for a metal's p."}, "notes": ["Our DFT code projects the states on free atoms' orbitals, made orthogonal by Löwdin's method, and our own script averages over energy, so counts and shares are approximate.", "A shell's centre is the mean energy of the middle 80% of its filled states, over all its element's atoms, and its marks are the means around their 10% and 90% points. Its count includes its share of the bonds, so a formally empty shell has one too.", "Energies are from the Fermi level, and states are counted down to −12 eV, or −17 for La 5d, Ge 4s, Ge 4p, P 3p and S 3p. A shell may have gaps between its marks, so its centre is a mean and needn't be a level. Weight in a distant band can pull a mark far out, and the centre too.", "Densities of states are of both spins, and are converged to about 5%, except beside narrow peaks and in dips. Those at the Fermi level are averaged over about 0.1 eV, so beside a steep edge they take in its tail.", "The rest of the states lies in shells that aren't named, such as most elements' outer s, or in no orbital, as between the atoms. Most metals' empty p shells aren't projected on, so their neighbours' counts and shares take in part of that weight.", "The d shell of La is wide enough to take in part of the neighbours' states, so its weight in the filled states and at the Fermi level can be too high.", "The f shell of La is empty in the free atom, so its count is mixed in from other states, and its weight in the filled states and at the Fermi level depends much on the projection."], "values": {"filled_shells": {"La 5d": {"electrons_per_atom": 2.0, "centre_eV": null, "lower_mark_eV": null, "upper_mark_eV": -0.6}, "La 4f": {"electrons_per_atom": 0.2, "centre_eV": -2.26, "lower_mark_eV": -4.8, "upper_mark_eV": -0.3}, "Ge 4s": {"electrons_per_atom": 1.3, "centre_eV": -7.54, "lower_mark_eV": -7.6, "upper_mark_eV": -6.8}, "Ge 4p": {"electrons_per_atom": 3.0, "centre_eV": -1.23, "lower_mark_eV": -1.9, "upper_mark_eV": -0.8}, "P 3p": {"electrons_per_atom": 3.8, "centre_eV": -2.49, "lower_mark_eV": -3.1, "upper_mark_eV": -2.2}, "S 3p": {"electrons_per_atom": 4.6, "centre_eV": -4.26, "lower_mark_eV": -4.7, "upper_mark_eV": -3.4}}, "states_at_the_fermi_level_per_eV_per_atom": 0.32, "mean_states_per_eV_per_atom_in_ranges_from_the_fermi_level": {"−1.5 to 0 eV": 0.42, "−0.3 to 0 eV": 0.28, "0 to 0.3 eV": 0.36, "0 to 1.5 eV": 0.62}, "shares_at_the_fermi_level_percent": {"La 5d": 72, "La 4f": 11, "Ge 4p": 5, "S 3p": 4, "P 3p": 3, "the rest": 4}, "states_at_the_fermi_level_per_eV_per_atom_of_its_element": {"La 5d": 0.46, "La 4f": 0.071, "Ge 4s": 0.001, "Ge 4p": 0.18, "P 3p": 0.061, "S 3p": 0.049}}, "structure": {"cell": {"a": 18.487, "b": 4.251, "c": 8.48, "beta": 103.08}, "sites": [["La", "4i", 0.1665, 0, 0.0868], ["La", "4i", 0.168, 0, 0.5798], ["La", "4i", 0.4989, 0, 0.7491], ["Ge", "2a", 0, 0, 0], ["P", "4i", 0.3321, 0, 0.6649], ["S", "2c", 0, 0, 0.5], ["S", "4i", 0.333, 0, 0.168]], "relaxed_in": "r²SCAN+rVV10", "starting_structure": "a calculated one from the Alexandria database"}, "ground_state": {"method": "r²SCAN+rVV10", "program": "our DFT code", "energy_above_hull_meV_per_atom": 11, "magnetic_order": "none"}, "notes_on_the_results": {"notes": ["Part of La 5d lies far down, among the s bands, which pull its lower mark down to −8.5 eV, and can pull its centre too, which comes out at −2.95 eV, so neither is given as a value.", "Within 1.5 eV of the Fermi level the density of states, per eV and atom and averaged over about 0.1 eV, is highest (1.11) at −1.20 eV. It stays above half of that from −1.43 to −1.02 eV. Within 1.5 eV of the Fermi level it is lowest (0.15) at −0.65 eV."]}, "run_times": {"this_property": ["Our DFT code, r²SCAN+rVV10 single point with density of states (12 atoms, 405 k-points, 2,048-point k-mesh for the density of states): 1.7 min on 16 vCPUs (AMD EPYC)."]}}